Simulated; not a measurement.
{"material": "BaTi₀.₇₅Ge₀.₂₅O₃/PbSn₀.₅Ti₀.₅O₃ on PbSn₀.₅Ti₀.₅O₃(001)", "family": "junctions of perovskite oxides", "design": {"substrate": "PbSn0.5Ti0.5O3", "face": "001", "first": "BaTi0.75Ge0.25O3", "second": "PbSn0.5Ti0.5O3"}, "junction": "BaTi₀.₇₅Ge₀.₂₅O₃/PbSn₀.₅Ti₀.₅O₃ on PbSn₀.₅Ti₀.₅O₃(001)", "structure": "perovskite", "substrate": "PbSn₀.₅Ti₀.₅O₃", "face": "(001)", "method": {"program": "dft", "version": "0.2.0 for most permittivities and relaxations of superlattices", "settings": "PAW at 520 eV. Each layer is relaxed in r²SCAN as a strained bulk crystal. Its band edges are those of a dielectric-dependent hybrid, which is PBE0 with its share of exact exchange set once to the inverse of the layer's electronic permittivity in r²SCAN. r²SCAN adds the shifts from a finer k-mesh and from spin–orbit coupling. The potentials at the atoms of an r²SCAN superlattice line up the two layers, whose middles are held while the interfaces relax, and the barriers are the mean of its two interfaces'."}, "check_against_measurements": {"summary": "The barrier for holes was compared with five measured junctions (Schafranek et al., 2011; Treske et al., 2015; Baniecki et al., 2017; Kim et al., 2019; Hoffmann et al., 2026), which are too few for a verdict. Two of the five are photoemission values that their authors think 0.3 and 0.4 eV too small, and two more junctions were left out since laboratories disagree. Its mean error was 0.58 eV in a value, more than the measured values' mean size of 0.34 eV, and 0.43 eV in a change between two junctions, which beats predicting no change (0.73 eV) only through one of the five. Two barriers calculated as 1.1 eV were measured as 0.16 and 0.30 eV, and one calculated as −0.54 eV as 0.15 eV. HSE06, which hadn't been chosen beforehand, did better on the same five, with 0.37 eV in a value and 0.16 eV in a change. The barrier for electrons did worse than predicting no change, with a mean error of 1.2 eV on six junctions, whose values were derived from valence offsets and gaps, or from tunnelling fits that their authors call underestimates (Kim et al., 2017 and 2019; Cho et al., 2021). Alloys and the gaps are unchecked.", "properties": {"barrier for holes": {"bar": "missed, with too few cases, an error in a change of 0.43 eV, against a bar of 0.35 and 0.73 for predicting no change, and an error in a value of 0.58 eV, against a bar of 0.17", "least_change_taken_as_resolved": "0.75 eV"}}, "failed": {"barrier for electrons": "an error in a change of 0.83 eV, against a bar of 0.13 and 0.27 for predicting no change"}}, "warnings": "An alloy is one small ordered cell, the interfaces are undoped, and the atoms don't vibrate. Whether a layer could be grown, or would relax its strain, separate or take another structure, is untested. Each bulk layer keeps a centre of inversion, so a ferroelectric is calculated unpolarised. The superlattice's free planes can polarise. In five junctions with a titanate, barring their moves in the plane changed the r²SCAN line-up by up to 0.05 eV. Relaxed in the DFT code's r²SCAN, eleven alloys' lattice constants lay from 0.1% below to 0.8% above the interpolated ones, so an alloy's strains can be out by that much. Two B cations in equal amounts are in rock-salt order, whose gap may be far from a random alloy's. The layers share an AO plane at one interface and a BO₂ plane at the other, and the barriers are the mean of the two. Those planes leave no charge even where the cations' valences differ, so any electron gas is left out.", "definitions": "The barrier for electrons is the second layer's conduction edge less the first's, and that for holes is the first's valence edge less the second's. Of the four methods, the last is the result, and the only one that the check against measurements speaks of. The substrate only sets the lattice in the plane. Strain is positive under tension, against a lattice that in an alloy is interpolated linearly between calculated ones.", "barriers_from_the_first_layer_into_the_second_eV": {"r²SCAN": {"electrons": 0.984, "holes": -0.37}, "HSE06": {"electrons": 0.897, "holes": -0.656}, "dielectric-dependent hybrid": {"electrons": 0.831, "holes": -0.669}, "that hybrid with spin–orbit coupling": {"electrons": 0.663, "holes": -0.657}}, "calculated_alignment": "staggered (type II)", "layers": [{"material": "BaTi₀.₇₅Ge₀.₂₅O₃", "is_an_ordered_model_of_an_alloy": true, "strains_along_the_cell_vectors_in_the_plane_percent": [0.71, 0.71], "principal_strains_in_the_plane_percent": [0.71, 0.71], "strain_along_the_growth_percent": -0.64, "mean_bonds_A": {"Ti–O": 2.003, "Ge–O": 1.962}, "mean_B_O_B_angles_degrees": {"in the plane": 180.0, "across the plane": 180.0}, "electronic_permittivity_r2scan": 5.63, "share_of_exact_exchange": 0.177, "orbitals_of_the_edges_r2scan": {"valence": {"O 2p": 1.0}, "conduction": {"Ti 3d": 0.999}}, "gap_eV": {"r²SCAN": 2.144, "HSE06": 3.215, "dielectric-dependent hybrid": 3.297, "that hybrid with spin–orbit coupling": 3.292}, "structure_before_relaxing_A": {"symbols": ["O", "O", "O", "O", "O", "O", "O", "O", "O", "O", "O", "O", "Ti", "Ti", "Ti", "Ge", "Ba", "Ba", "Ba", "Ba"], "cell": [[5.662, 0.0, 0.0], [0.0, 5.662, 0.0], [0.0, 0.0, 7.916254]], "positions": [[1.27395, 1.55705, -0.197924], [4.10495, 1.27395, 0.197924], [1.55705, 4.38805, -0.197924], [4.38805, 4.10495, 0.197924], [0.283075, 0.0, 1.979063], [2.547925, 2.831, 1.979063], [1.27395, 1.55705, 4.156051], [4.10495, 1.27395, 3.760203], [1.55705, 4.38805, 4.156051], [4.38805, 4.10495, 3.760203], [-0.283075, 0.0, 5.93719], [3.114075, 2.831, 5.93719], [0.0, 0.0, 0.0], [2.831, 2.831, 0.0], [0.0, 0.0, 3.958127], [2.831, 2.831, 3.958127], [2.831, 0.0, 1.979063], [0.0, 2.831, 1.979063], [2.831, 0.0, 5.93719], [0.0, 2.831, 5.93719]]}, "structure_after_relaxing_A": {"symbols": ["O", "O", "O", "O", "O", "O", "O", "O", "O", "O", "O", "O", "Ti", "Ti", "Ti", "Ge", "Ba", "Ba", "Ba", "Ba"], "cell": [[5.662, 0.0, 0.0], [0.0, 5.662, 0.0], [3e-06, 1.7e-05, 7.898817]], "positions": [[1.417317, 1.417336, 7.898816], [4.244686, 1.417315, 2e-06], [1.417318, 4.244703, 7.898815], [4.244686, 4.244682, 1e-06], [4e-06, 1e-05, 1.981899], [2.831, 2.831007, 2.013683], [1.43465, 1.434654, 3.949409], [4.227356, 1.434653, 3.949407], [1.434647, 4.227365, 3.949411], [4.227354, 4.227363, 3.949408], [5.661999, 8e-06, 5.916918], [2.831004, 2.83101, 5.885134], [-0.0, -0.0, -0.0], [2.831, 2.831, -0.0], [2e-06, 9e-06, 3.949409], [2.831002, 2.831009, 3.949409], [2.831003, 9e-06, 1.986165], [1e-06, 2.831008, 1.986169], [2.831001, 9e-06, 5.912652], [3e-06, 2.83101, 5.912648]]}}, {"material": "PbSn₀.₅Ti₀.₅O₃", "is_an_ordered_model_of_an_alloy": true, "strains_along_the_cell_vectors_in_the_plane_percent": [0.0, 0.0], "principal_strains_in_the_plane_percent": [0.0, 0.0], "strain_along_the_growth_percent": -0.33, "mean_bonds_A": {"Sn–O": 2.061, "Ti–O": 1.969}, "mean_B_O_B_angles_degrees": {"in the plane": 166.6, "across the plane": 164.1}, "electronic_permittivity_r2scan": 6.36, "share_of_exact_exchange": 0.157, "orbitals_of_the_edges_r2scan": {"valence": {"O 2p": 0.714, "Pb 6s": 0.276}, "conduction": {"O 2s": 0.193, "O 2p": 0.041, "Sn 5s": 0.128, "Ti 4s": 0.005, "Ti 3d": 0.403, "Pb 6p": 0.228}}, "gap_eV": {"r²SCAN": 2.758, "HSE06": 3.456, "dielectric-dependent hybrid": 3.459, "that hybrid with spin–orbit coupling": 3.298}, "structure_before_relaxing_A": {"symbols": ["O", "O", "O", "O", "O", "O", "O", "O", "O", "O", "O", "O", "Sn", "Ti", "Ti", "Sn", "Pb", "Pb", "Pb", "Pb"], "cell": [[5.662, 0.0, 0.0], [0.0, 5.662, 0.0], [0.0, 0.0, 8.007]], "positions": [[1.27395, 1.55705, -0.200182], [4.10495, 1.27395, 0.200182], [1.55705, 4.38805, -0.200182], [4.38805, 4.10495, 0.200182], [0.28309, 0.0, 2.00175], [2.54791, 2.831, 2.00175], [1.27395, 1.55705, 4.203682], [4.10495, 1.27395, 3.803318], [1.55705, 4.38805, 4.203682], [4.38805, 4.10495, 3.803318], [-0.28309, 0.0, 6.00525], [3.11409, 2.831, 6.00525], [0.0, 0.0, 0.0], [2.831, 2.831, 0.0], [0.0, 0.0, 4.0035], [2.831, 2.831, 4.0035], [2.831, 0.0, 2.00175], [0.0, 2.831, 2.00175], [2.831, 0.0, 6.00525], [0.0, 2.831, 6.00525]]}, "structure_after_relaxing_A": {"symbols": ["O", "O", "O", "O", "O", "O", "O", "O", "O", "O", "O", "O", "Sn", "Ti", "Ti", "Sn", "Pb", "Pb", "Pb", "Pb"], "cell": [[5.662, 0.0, 0.0], [0.0, 5.662, 0.0], [-0.02824, 0.0, 7.980373]], "positions": [[1.36568, 1.500581, 7.759483], [4.156462, 1.389417, 0.221026], [1.477299, 4.272583, 7.759347], [4.26808, 4.161419, 0.22089], [0.270528, 0.007151, 2.044269], [2.546352, 2.838151, 1.945918], [1.311342, 1.441583, 4.211213], [4.2108, 1.330419, 3.769296], [1.42296, 4.331581, 4.211077], [4.322419, 4.220417, 3.76916], [5.363232, -0.007151, 5.936104], [3.087408, 2.823849, 6.034456], [0.0, -0.0, 0.0], [2.831, 2.831, 0.0], [-0.01412, -0.0, 3.990187], [2.81688, 2.831, 3.990187], [2.86524, -0.021586, 1.991789], [-0.04836, 2.809414, 1.998397], [2.76852, 0.021586, 5.988584], [0.02012, 2.852586, 5.981976]]}}], "superlattice": {"thicknesses_A": {"BaTi₀.₇₅Ge₀.₂₅O₃": 21.7, "PbSn₀.₅Ti₀.₅O₃": 25.9}, "atoms_held": [1, 3, 6, 8, 11, 14, 17, 20, 23, 26, 29, 31, 34, 36, 39, 42, 45, 48, 51, 53, 56, 59, 63, 66, 70, 73, 76, 79, 82, 85, 89, 92, 95, 98, 102, 105, 108, 111, 115, 118], "structure_before_relaxing_A": {"symbols": ["O", "O", "O", "O", "O", "O", "O", "O", "O", "O", "O", "O", "O", "O", "O", "O", "O", "O", "O", "O", "O", "O", "O", "O", "O", "O", "O", "O", "O", "O", "O", "O", "O", "Ti", "Ti", "Ti", "Ti", "Ti", "Ti", "Ti", "Ti", "Ge", "Ge", "Ge", "Ba", "Ba", "Ba", "Ba", "Ba", "Ba", "Ba", "Ba", "Ba", "Ba", "Ba", "O", "O", "O", "O", "O", "O", "O", "O", "O", "O", "O", "O", "O", "O", "O", "O", "O", "O", "O", "O", "O", "O", "O", "O", "O", "O", "O", "O", "O", "O", "O", "O", "O", "O", "O", "O", "O", "O", "O", "Sn", "Sn", "Sn", "Ti", "Ti", "Ti", "Ti", "Ti", "Ti", "Ti", "Sn", "Sn", "Sn", "Pb", "Pb", "Pb", "Pb", "Pb", "Pb", "Pb", "Pb", "Pb", "Pb", "Pb", "Pb", "Pb"], "cell": [[5.662, 0.0, 0.0], [0.0, 5.662, 0.0], [-0.091772, 4.7e-05, 47.657959]], "positions": [[1.417314, 1.417319, -1e-06], [1.417317, 1.417336, 7.898816], [1.41732, 1.417353, 15.797633], [4.244689, 1.417332, 7.898819], [4.244692, 1.417349, 15.797636], [1.417315, 4.244686, -2e-06], [1.417318, 4.244703, 7.898815], [1.417321, 4.24472, 15.797632], [4.244689, 4.244699, 7.898818], [4.244692, 4.244716, 15.797635], [4e-06, 1e-05, 1.981899], [7e-06, 2.7e-05, 9.880716], [1e-05, 4.4e-05, 17.779533], [2.831, 2.831007, 2.013683], [2.831003, 2.831024, 9.9125], [2.831006, 2.831041, 17.811317], [1.43465, 1.434654, 3.949409], [1.434653, 1.434671, 11.848226], [1.434656, 1.434688, 19.747043], [4.227356, 1.434653, 3.949407], [4.227359, 1.43467, 11.848224], [4.227362, 1.434687, 19.747041], [1.434647, 4.227365, 3.949411], [1.43465, 4.227382, 11.848228], [1.434653, 4.227399, 19.747045], [4.227354, 4.227363, 3.949408], [4.227357, 4.22738, 11.848225], [4.22736, 4.227397, 19.747042], [-1e-06, 8e-06, 5.916918], [2e-06, 2.5e-05, 13.815735], [2.831004, 2.83101, 5.885134], [2.831007, 2.831027, 13.783951], [2.83101, 2.831044, 21.682768], [-0.0, -0.0, -0.0], [3e-06, 1.7e-05, 7.898817], [6e-06, 3.4e-05, 15.797634], [2.831003, 2.831017, 7.898817], [2.831006, 2.831034, 15.797634], [2e-06, 9e-06, 3.949409], [5e-06, 2.6e-05, 11.848226], [8e-06, 4.3e-05, 19.747043], [2.831002, 2.831009, 3.949409], [2.831005, 2.831026, 11.848226], [2.831008, 2.831043, 19.747043], [2.831003, 9e-06, 1.986165], [2.831006, 2.6e-05, 9.884982], [2.831009, 4.3e-05, 17.783799], [1e-06, 2.831008, 1.986169], [4e-06, 2.831025, 9.884986], [7e-06, 2.831042, 17.783803], [2.831001, 9e-06, 5.912652], [2.831004, 2.6e-05, 13.811469], [3e-06, 2.83101, 5.912648], [6e-06, 2.831027, 13.811465], [9e-06, 2.831044, 21.710282], [1.386868, 1.500628, 23.49595], [1.358628, 1.500628, 31.476323], [1.330388, 1.500628, 39.456696], [4.14941, 1.389464, 23.937866], [4.12117, 1.389464, 31.918239], [4.09293, 1.389464, 39.898612], [4.156462, 1.389417, 0.221026], [1.498487, 4.27263, 23.495814], [1.470247, 4.27263, 31.476187], [1.442007, 4.27263, 39.45656], [4.261028, 4.161466, 23.93773], [4.232788, 4.161466, 31.918103], [4.204548, 4.161466, 39.898476], [4.26808, 4.161419, 0.22089], [0.263476, 0.007198, 25.761109], [0.235236, 0.007198, 33.741482], [0.206996, 0.007198, 41.721855], [2.5393, 2.838198, 25.662758], [2.51106, 2.838198, 33.643131], [2.48282, 2.838198, 41.623504], [1.30429, 1.44163, 27.928053], [1.27605, 1.44163, 35.908426], [1.24781, 1.44163, 43.888799], [4.203748, 1.330466, 27.486136], [4.175508, 1.330466, 35.466509], [4.147268, 1.330466, 43.446882], [1.415908, 4.331628, 27.927917], [1.387668, 4.331628, 35.90829], [1.359428, 4.331628, 43.888663], [4.315367, 4.220464, 27.486], [4.287127, 4.220464, 35.466373], [4.258887, 4.220464, 43.446746], [5.38442, 5.654896, 21.672571], [5.35618, 5.654896, 29.652944], [5.32794, 5.654896, 37.633317], [5.2997, 5.654896, 45.61369], [3.080356, 2.823896, 29.751296], [3.052116, 2.823896, 37.731669], [3.023876, 2.823896, 45.712042], [-0.007052, 4.7e-05, 23.71684], [-0.035292, 4.7e-05, 31.697213], [-0.063532, 4.7e-05, 39.677586], [2.823948, 2.831047, 23.71684], [2.795708, 2.831047, 31.697213], [2.767468, 2.831047, 39.677586], [2.831, 2.831, -0.0], [-0.021172, 4.7e-05, 27.707027], [-0.049412, 4.7e-05, 35.6874], [-0.077652, 4.7e-05, 43.667773], [2.809828, 2.831047, 27.707027], [2.781588, 2.831047, 35.6874], [2.753348, 2.831047, 43.667773], [2.858188, 5.640461, 25.708629], [2.829948, 5.640461, 33.689002], [2.801708, 5.640461, 41.669375], [5.606588, 2.809461, 25.715237], [5.578348, 2.809461, 33.69561], [5.550108, 2.809461, 41.675983], [2.789708, 0.021633, 21.725051], [2.761468, 0.021633, 29.705424], [2.733228, 0.021633, 37.685797], [2.704988, 0.021633, 45.66617], [0.013068, 2.852633, 29.698816], [-0.015172, 2.852633, 37.679189], [-0.043412, 2.852633, 45.659562]]}, "structure_after_relaxing_A": {"symbols": ["O", "O", "O", "O", "O", "O", "O", "O", "O", "O", "O", "O", "O", "O", "O", "O", "O", "O", "O", "O", "O", "O", "O", "O", "O", "O", "O", "O", "O", "O", "O", "O", "O", "Ti", "Ti", "Ti", "Ti", "Ti", "Ti", "Ti", "Ti", "Ge", "Ge", "Ge", "Ba", "Ba", "Ba", "Ba", "Ba", "Ba", "Ba", "Ba", "Ba", "Ba", "Ba", "O", "O", "O", "O", "O", "O", "O", "O", "O", "O", "O", "O", "O", "O", "O", "O", "O", "O", "O", "O", "O", "O", "O", "O", "O", "O", "O", "O", "O", "O", "O", "O", "O", "O", "O", "O", "O", "O", "O", "Sn", "Sn", "Sn", "Ti", "Ti", "Ti", "Ti", "Ti", "Ti", "Ti", "Sn", "Sn", "Sn", "Pb", "Pb", "Pb", "Pb", "Pb", "Pb", "Pb", "Pb", "Pb", "Pb", "Pb", "Pb", "Pb"], "cell": [[5.662, 0.0, 0.0], [0.0, 5.662, 0.0], [-0.091772, 4.7e-05, 47.657959]], "positions": [[1.315961, 1.332178, 47.63708], [1.417317, 1.417336, 7.898816], [1.354722, 1.390778, 15.804662], [4.244689, 1.417332, 7.898819], [4.182881, 1.438412, 15.802896], [1.333056, 4.164988, 47.609401], [1.417318, 4.244703, 7.898815], [1.356049, 4.262215, 15.802273], [4.244689, 4.244699, 7.898818], [4.184725, 4.218926, 15.802857], [0.017256, -0.020551, 1.990036], [7e-06, 2.7e-05, 9.880716], [-0.010882, -0.010485, 17.781535], [2.815587, 2.81024, 2.027982], [2.831003, 2.831024, 9.9125], [2.830875, 2.827891, 17.825484], [1.4198, 1.413187, 3.957197], [1.434653, 1.434671, 11.848226], [1.50688, 1.432257, 19.789744], [4.236101, 1.418618, 3.947623], [4.227359, 1.43467, 11.848224], [4.274721, 1.39221, 19.726711], [1.443136, 4.208787, 3.958737], [1.43465, 4.227382, 11.848228], [1.475614, 4.219157, 19.771355], [4.214701, 4.20541, 3.949653], [4.227357, 4.22738, 11.848225], [4.249329, 4.21475, 19.725466], [-0.001154, -0.002323, 5.924299], [2e-06, 2.5e-05, 13.815735], [2.831534, 2.817835, 5.887892], [2.831007, 2.831027, 13.783951], [2.898157, 2.774475, 21.650139], [0.010793, 0.142816, -0.022656], [3e-06, 1.7e-05, 7.898817], [0.103328, -0.005105, 15.798565], [2.831003, 2.831017, 7.898817], [2.938188, 2.83039, 15.801234], [0.013941, 0.051916, 3.942634], [5e-06, 2.6e-05, 11.848226], [-0.14469, -0.023066, 19.742895], [2.839582, 2.869966, 3.954888], [2.831005, 2.831026, 11.848226], [2.771497, 2.86333, 19.763734], [2.837036, 0.017199, 2.003712], [2.831006, 2.6e-05, 9.884982], [2.806376, 0.002624, 17.791031], [0.005385, 2.867358, 1.9962], [4e-06, 2.831025, 9.884986], [0.021293, 2.818424, 17.790062], [2.835443, 0.000623, 5.917406], [2.831004, 2.6e-05, 13.811469], [0.000691, 2.844696, 5.916812], [6e-06, 2.831027, 13.811465], [-0.028763, 2.824726, 21.711868], [1.530868, 1.356654, 23.600743], [1.358628, 1.500628, 31.476323], [1.326454, 1.487986, 39.466215], [4.274179, 1.479623, 23.840768], [4.12117, 1.389464, 31.918239], [4.041026, 1.328125, 39.860422], [4.249517, 1.333947, 0.034076], [1.426352, 4.166, 23.643175], [1.470247, 4.27263, 31.476187], [1.437266, 4.256208, 39.507983], [4.209873, 4.193399, 23.816403], [4.232788, 4.161466, 31.918103], [4.229295, 4.116695, 39.859918], [4.226476, 4.17465, 0.022278], [0.24019, 0.057662, 25.765975], [0.235236, 0.007198, 33.741482], [0.087943, -0.106779, 41.731171], [2.663743, 2.748532, 25.656643], [2.51106, 2.838198, 33.643131], [2.553304, 2.724622, 41.64249], [1.359479, 1.432027, 27.906943], [1.27605, 1.44163, 35.908426], [1.262811, 1.382377, 43.787763], [4.266173, 1.402188, 27.51585], [4.175508, 1.330466, 35.466509], [4.097299, 1.253162, 43.591047], [1.413839, 4.34031, 27.904856], [1.387668, 4.331628, 35.90829], [1.288802, 4.251072, 43.831116], [4.316474, 4.255852, 27.52702], [4.287127, 4.220464, 35.466373], [4.283084, 4.148302, 43.594163], [5.695459, 5.647415, 21.666473], [5.390327, 5.7099, 29.654356], [5.32794, 5.654896, 37.633317], [5.450526, 5.569102, 45.691794], [3.080485, 2.830964, 29.757249], [3.052116, 2.823896, 37.731669], [2.826132, 2.677348, 45.740674], [-0.021388, -0.013173, 23.735541], [-0.035292, 4.7e-05, 31.697213], [-0.067952, 0.018091, 39.673003], [2.791391, 2.884321, 23.712043], [2.795708, 2.831047, 31.697213], [2.784152, 2.855883, 39.668139], [2.850304, 2.954338, 0.01369], [-0.052453, -0.013772, 27.719497], [-0.049412, 4.7e-05, 35.6874], [-0.03638, 0.065307, 43.691743], [2.811147, 2.862823, 27.715366], [2.781588, 2.831047, 35.6874], [2.748173, 2.853669, 43.687206], [2.745054, 5.816847, 25.648075], [2.829948, 5.640461, 33.689002], [2.824202, 5.836434, 41.669097], [5.536524, 2.770578, 25.721787], [5.578348, 2.809461, 33.69561], [5.589611, 3.040494, 41.73898], [2.629787, 0.142762, 21.610789], [2.721677, 0.02579, 29.694733], [2.733228, 0.021633, 37.685797], [2.835285, 0.210327, 45.74147], [-3.8e-05, 2.791783, 29.683655], [-0.015172, 2.852633, 37.679189], [-0.051917, 3.11712, 45.685655]]}}, "run_times": ["r²SCAN relaxation of a strained layer in the DFT code, 4 runs (20 atoms): 56 to 148 s each on 16 vCPUs (AMD EPYC, Intel Xeon).", "r²SCAN bands and permittivity of a strained layer in the DFT code, 2 runs (20 atoms): 97 to 98 s each on 16 vCPUs (AMD EPYC, Intel Xeon).", "r²SCAN, HSE06, dielectric-dependent hybrid and spin–orbit levels of a strained layer in the DFT code, 2 runs (20 atoms): 135 to 155 s each on 16 vCPUs (AMD EPYC, Intel Xeon).", "r²SCAN relaxation of the superlattice (120 atoms): 449 s on 16 vCPUs (Intel Xeon)."]}